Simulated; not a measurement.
{"formula": "SnP2N4", "space_group": "Cmm2", "property": "surface energy and band edges", "of": {"face": "(1 1 0)", "terminations": ["2 N, with 4 P at 0.65 Å and 2 N at 1.30 Å beneath it as cut", "Sn2N4, with 2 P at 0.90 Å beneath it as cut"]}, "method": {"name": "r²SCAN on a slab", "program": "dft"}, "notes": ["The cut breaks 5.8 P–N (1.63 to 1.66 Å) and 1.5 Sn–N (2.25 Å) bonds per nm², for the two new faces together.", "The slab's two sides differ, so its energy and stress are their means, and any pair of numbers is in the order of the terminations.", "The slab is bare and stoichiometric. A learned potential (PET-OMat) chose its cut.", "The values leave out spin–orbit coupling.", "The remaining notes are on the crystal's structure and ground state.", "The gap in r²SCAN is typically 20 to 30% too narrow, by our tests."], "caution": "Some of these results are doubtful; see the notes after them.", "structure": {"cell": {"a": 11.743, "b": 11.845, "c": 8.249}, "sites": [["Sn", "4d", 0.1478, 0, 0], ["Sn", "4e", 0, 0.1492, 0.2921], ["Sn", "4e", 0, 0.349, 0.7813], ["P", "4c", 0.25, 0.25, 0.3981], ["P", "4c", 0.25, 0.25, 0.8948], ["P", "8f", 0.124, 0.3778, 0.1465], ["P", "8f", 0.1284, 0.1237, 0.6404], ["N", "4d", 0.1421, 0, 0.7278], ["N", "4d", 0.3571, 0, 0.2188], ["N", "4e", 0, 0.1443, 0.5646], ["N", "4e", 0, 0.3536, 0.0592], ["N", "8f", 0.1364, 0.2158, 0.7915], ["N", "8f", 0.1377, 0.2791, 0.2833], ["N", "8f", 0.2168, 0.1399, 0.4991], ["N", "8f", 0.2179, 0.3633, 0.9974]], "relaxed_in": "r²SCAN", "starting_structure": "a calculated one from the Open Quantum Materials Database", "slab": {"atoms": 126, "thickness_A": 25.0, "surface_cell": {"a": 8.25, "b": 8.34, "gamma": 90.0}}}, "values": {"mean_surface_energy_J_per_m2": null, "ionisation_energy_eV": null, "electron_affinity_eV": null}, "ground_state": {"method": "r²SCAN", "program": "dft", "energy_above_hull_meV_per_atom": 0, "magnetic_order": "none"}, "notes_on_the_results": {"notes": ["As cut, the slab has an electric field inside, from a polar cut or from charge that passes between its sides, and it wasn't relaxed. Another termination of this face needn't have one. Such a field tilts a slab's levels, and makes its energy depend on its thickness. So its figures are unreliable, and none is given as a value."], "on_the_method": {"known_error": "None applies, since it gives no value."}}, "run_times": {"this_property": ["The learned potential PET-OMat, first guess at the structure, which DFT may not use (42 atoms): 15 s on 4 vCPUs (AMD EPYC).", "The learned potential PET-OMat, screening and relaxations of candidate slabs, 4 runs (at most 128 atoms): from 1.9 min (1 face) to 10 min (12 faces) on 16 vCPUs, summing to 18 min.", "r²SCAN single point, 23 runs: from 24 s (84 atoms, 4 k-points, cell with vacuum) to 4.9 min (126 atoms, 35 k-points, cell with vacuum) on 16 vCPUs, summing to 40 min.", "r²SCAN single point, 4 runs (42 atoms): from 35 s (3×3×3 k-mesh) to 48 s (30 k-points) on 4 vCPUs (Intel Xeon), summing to 2.6 min.", "r²SCAN relaxation in a fixed cell, 6 runs (cell with vacuum): from 21 s (84 atoms, 4 k-points, 6 steps) to 91 s (84 atoms, 4 k-points, 11 steps) on 16 vCPUs, summing to 5.5 min.", "r²SCAN single point with band energies, 3 runs (126 atoms, cell with vacuum): from 2.6 min (6 k-points, bands at 14 k-points) to 3.5 min (9 k-points, bands at 20 k-points) on 16 vCPUs, summing to 9.1 min.", "r²SCAN single point with band energies (42 atoms, 3×3×3 k-mesh, bands at 1 k-point): 61 s on 4 vCPUs (Intel Xeon).", "HSE06 single point with band energies, 2 runs (42 atoms, 3×3×3 k-mesh): 39 s (bands at 1 k-point) and 60 s (bands at 4 k-points) on 32 vCPUs.", "HSE06 single point, 3 runs (84 atoms, 4 k-points, cell with vacuum): 2.1 to 3.6 min each on 16 vCPUs, summing to 8.0 min.", "Together these used 23 vCPU-hours.", "These runs were for 7 cuts of its faces together."]}}